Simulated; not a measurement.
{"formula": "Cu5Te2S2", "space_group": "C2/m", "property": "electric field gradients and quadrupole couplings", "method": {"name": "r²SCAN", "program": "dft", "known_error": "In our tests on 74 crystals, 83 quadrupole couplings of various elements lay typically 10% from the measured ones, and within 25% four times in five, though small ones can be far off."}, "notes": ["The gradients are for atoms at rest. Vzz is the tensor's principal value of largest size. A coupling is the size of eQVzz/h, for the isotope's tabulated quadrupole moment Q (Stone, IAEA, INDC(NDS)-0833, 2021). A site's number counts its element's sites in the structure's order.", "Spin–orbit coupling is left out, which can move the gradients at and beside Te. In our tests it moved some heavy elements' by next to nothing, and Bi's in Bi₂Se₃ by over half."], "caution": "Some of these results are doubtful; see the notes after them.", "values": {"sites": {"Cu1": {"Vzz_1e21_V_per_m2": -7.5, "asymmetry": 0.11, "Vzz_axis": "towards a neighbouring S", "isotope": "63Cu", "quadrupole_coupling_size_MHz": 39.9, "highest_NQR_line_MHz": 20.0}, "Cu2": {"Vzz_1e21_V_per_m2": 4.15, "asymmetry": 0.64, "Vzz_axis": "at 90° to its shortest bond (to S)", "isotope": "63Cu", "quadrupole_coupling_size_MHz": 22.1, "highest_NQR_line_MHz": 11.8}, "Cu3": {"Vzz_1e21_V_per_m2": 4.43, "asymmetry": 0.84, "Vzz_axis": "at 72° to its shortest bond (to S)", "isotope": "63Cu", "quadrupole_coupling_size_MHz": 23.6, "highest_NQR_line_MHz": 13.1}, "Te": {"Vzz_1e21_V_per_m2": 45.0, "asymmetry": 0.02}, "S": {"Vzz_1e21_V_per_m2": 1.29, "asymmetry": 0.18, "isotope": "33S", "quadrupole_coupling_size_MHz": 2.16, "highest_NQR_line_MHz": 1.09}}}, "structure": {"cell": {"a": 12.328, "b": 3.954, "c": 7.219, "beta": 93.15}, "sites": [["Cu", "2a", 0, 0, 0], ["Cu", "4i", 0.1856, 0, 0.4599], ["Cu", "4i", 0.3268, 0, 0.008], ["Te", "4i", 0.3989, 0, 0.3796], ["S", "4i", 0.1552, 0, 0.1456]], "relaxed_in": "r²SCAN", "starting_structure": "a calculated one from the Alexandria database"}, "ground_state": {"method": "r²SCAN", "program": "dft", "energy_above_hull_meV_per_atom": 43, "magnetic_order": "none"}, "notes_on_the_results": {"notes": ["By Löwdin's projections, Cu1's d orbitals hold 9.76 electrons, and dxy + dx²−y² − (dxz + dyz)/2 − dz² is +0.17, with z along the axis of Vzz; Cu2's d orbitals hold 9.76 electrons, and dxy + dx²−y² − (dxz + dyz)/2 − dz² is +0.02, with z along the axis of Vzz; Cu3's d orbitals hold 9.76 electrons, and dxy + dx²−y² − (dxz + dyz)/2 − dz² is −0.03, with z along the axis of Vzz. These counts move charge from anions to cations, so they compare only between sites with like neighbours, and to about 0.03 electron. A positive imbalance makes Vzz more positive, but uneven p orbitals, which aren't counted, often outweigh it.", "At Te and S, a coarser mesh of k-points may change the gradient by up to a quarter, or by 0.04 × 10²¹ V/m² where it is small.", "Where the asymmetry is near 1, Vzz's sign and axis say little."]}, "run_times": {"this_property": ["r²SCAN single point with electric field gradients, 2 runs (9 atoms): 24 s (1,120 k-points) and 44 s (2,352 k-points) on 16 vCPUs (AMD EPYC).", "r²SCAN single point (9 atoms, 540 k-points): 18 s on 16 vCPUs (AMD EPYC).", "Together these used 23 vCPU-minutes."]}}